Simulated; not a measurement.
{"formula": "CsPd2F5", "space_group": "Imma", "property": "electric field gradients and quadrupole couplings", "method": {"name": "r²SCAN", "program": "dft", "known_error": "In our tests on 74 crystals, none a known magnet or with a U, 83 quadrupole couplings lay typically 10% from the measured ones, but small ones can be far off, and in four salts with nearly degenerate d orbitals Fe's Mössbauer splittings were mostly 1.6 to 3 times too large."}, "notes": ["The gradients are for atoms at rest. Vzz is the tensor's principal value of largest size. A coupling is the size of eQVzz/h, for the isotope's tabulated quadrupole moment Q (Stone, IAEA, INDC(NDS)-0833, 2021). A site's number counts its element's sites in the structure's order.", "The gradients are those of the magnetic state, whose order, uneven filling of the orbitals or slight distortion can give a site a gradient or an asymmetry that the structure's symmetry forbids. Where it makes a site's atoms differ, the largest is given. An NQR line leaves out the hyperfine field of that order, which would split it.", "The remaining notes are on the crystal's structure and ground state.", "r²SCAN can choose the wrong magnetic order, or give one to a crystal that really has none."], "caution": "Some of these results are doubtful; see the notes after them.", "structure": {"cell": {"a": 6.47, "b": 7.925, "c": 10.732}, "sites": [["Cs", "4e", 0, 0.25, 0.6105], ["Pd", "4a", 0, 0, 0], ["Pd", "4c", 0.25, 0.25, 0.25], ["F", "4e", 0, 0.25, 0.9174], ["F", "16j", 0.2542, 0.0736, 0.1204]], "relaxed_in": "r²SCAN", "starting_structure": "a measured one from the Crystallography Open Database"}, "values": {"sites": {"Cs": {"Vzz_1e21_V_per_m2": -5.47, "asymmetry": 0.98, "isotope": "133Cs", "quadrupole_coupling_size_MHz": 0.454, "highest_NQR_line_MHz": 0.087}, "Pd1": {"Vzz_1e21_V_per_m2": null}, "Pd2": {"Vzz_1e21_V_per_m2": null}, "F1": {"Vzz_1e21_V_per_m2": 11.8, "asymmetry": 0.34}, "F2": {"Vzz_1e21_V_per_m2": 14.3, "asymmetry": 0.53}}}, "ground_state": {"method": "r²SCAN", "program": "dft", "energy_above_hull_meV_per_atom": 0, "magnetic_order": "antiferromagnetic"}, "notes_on_the_results": {"notes": ["In 10²¹ V/m², Vzz comes out as −3.42 (asymmetry 0.29) at Pd1 and −26.2 (asymmetry 0.00) at Pd2. That isn't given as a value, since it's what is left of large parts that cancel, on which our codes have disagreed.", "Where the asymmetry is near 1, Vzz's sign and axis say little.", "The remaining notes are on the crystal's structure and ground state.", "Without a U, the gap in r²SCAN of a compound with moments on an open d shell can be several times too narrow."]}, "run_times": {"this_property": ["r²SCAN single point with electric field gradients (16 atoms, 144 k-points, spin-polarised): 23 s on 16 vCPUs (AMD EPYC)."]}}